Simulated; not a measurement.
{"formula": "NaBa3TaO6", "space_group": "R-3c", "property": "spin–orbit splittings at the band edges", "method": {"name": "r²SCAN with spin–orbit coupling", "program": "dft", "known_error": "In our tests on 11 semiconductors with no atom heavier than tellurium, r²SCAN's split-off energies were typically 5% under the measured ones (in Carrier and Wei, arXiv:cond-mat/0403409), while its gaps are usually too narrow, and its spin splittings have had only one test against measurement (Sakano et al., arXiv:1205.3005)."}, "notes": ["The bands, and so the gap, were made self-consistent with spin–orbit coupling, with no atom moved.", "The crystal has an inversion, which with time reversal keeps every level twofold, so no band's spins are split.", "Coordinates of k are in the reciprocal axes of the conventional cell.", "The remaining notes are on the crystal's structure and ground state.", "In a wide-gap oxide of Ti, V, Nb, Ta, Mo or W, the gap in r²SCAN is typically 0 to 15% below the measured edge of absorption, by our tests."], "values": {"r²SCAN_gap_without_the_coupling_eV": 3.9, "r²SCAN_gap_with_the_coupling_eV": 3.9, "valence_top_at": "zone-boundary point k = (0.5, 0.5, 0)", "conduction_bottom_at": "zone-boundary point k = (0.5, 0.5, 0)", "valence_spin_splitting_meV": 0, "valence_spin_splitting_coefficient_α_eV_Å": 0, "conduction_spin_splitting_meV": 0, "conduction_spin_splitting_coefficient_α_eV_Å": 0}, "structure": {"cell": {"a": 10.296, "c": 11.936}, "sites": [["Na", "6a", 0, 0, 0.25], ["Ba", "18e", 0.3513, 0, 0.25], ["Ta", "6b", 0, 0, 0], ["O", "36f", 0.0202, 0.1683, 0.4021]], "relaxed_in": "r²SCAN", "starting_structure": "a calculated one from the Materials Project"}, "ground_state": {"method": "r²SCAN", "program": "dft", "energy_above_hull_meV_per_atom": 0, "magnetic_order": "none"}, "notes_on_the_results": {"notes": ["Without the coupling, neither edge is a threefold level that lies clear of the other bands, so no split-off energy is given."]}, "run_times": {"this_property": ["r²SCAN+SOC single point with band energies (22 atoms, 32 k-points, with a search for the band edges over many further k-points): 19 s on 16 vCPUs (AMD EPYC)."]}}